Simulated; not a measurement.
{"formula": "TiO2", "space_group": "C2/m", "property": "point defect", "of": {"defect": "Nb on Ti's site", "site": ["Ti", "4i", 0.1007, 0, 0.2097]}, "method": {"name": "r²SCAN supercell at one k-point, searched from several starting structures in PBEsol, relaxed in VASP, given its energies by single points in our DFT code, corrected for its size, and set against HSE06's band edges", "program": "VASP 6.6.1 for the supercells' structures, with our DFT code for their energies, our DFT code for the band edges and the permittivity, and pydefect 0.10.1 for the correction", "known_error": "Twenty donors' levels were 0.15 eV from measured ones on average, but the seven deeper than 0.1 eV were 0.4 off and the worst 1.4; formation energies were 0.5 eV off for Schottky and Frenkel pairs, nearly all in halides, and a like calculation of neutral oxygen vacancies was 0.8 eV off. All those tests but the oxygen vacancies' had VASP's energies for the supercells, and not our DFT code's. The cells weren't relaxed again in our DFT code, which would usually change the energies only slightly."}, "notes": ["Charges from +1 to −1 were calculated, in a supercell of 96 atoms whose images lie 9.9 Å apart. There, at one mean-value k-point, away from Γ, VASP relaxed nine defect structures with PBEsol, and then, with r²SCAN, the best at each charge that the defect held. A relaxation stops, often at its first step in the second functional, once it is predicted to gain under 4 meV more in the first or 8 meV in the second, and that gain is counted. One that runs out of steps may have up to 50 meV left. The size correction (after Kumagai and Oba) uses a static permittivity of 26 to 32 by axis. Of two sites it is on the one that is lowest at a charge of +1, by 0.09 eV in PBEsol. Its other charges were started only there, and on another site its levels may differ.", "Only the nearest neighbours are listed, so longer bonds may be left out. In such a compound of Ti, HSE06's gap may be too wide as well as too narrow, and the levels' depths err with it. The edges' error also passes into the formation energies of charged states, and of those with a shallow or localised carrier.", "The remaining notes are on the crystal's structure and ground state.", "In a wide-gap oxide of Ti, V, Nb, Ta, Mo or W, the gap in r²SCAN is typically 0 to 15% below the measured edge of absorption, by our tests."], "caution": "Some of these results are doubtful; see the notes after them.", "values": {"host_band_gap_eV": 4.38, "stable_charges": [1, 0], "further_charges_may_be_stable": true, "transition_levels": [{"charges": "+1/0", "above_valence_band_eV": null, "below_conduction_band_eV": null}], "formation_energy_with_fermi_level_at_valence_band_top_eV": {"+1": -3.57, "0": null}, "formation_energy_with_fermi_level_in_mid_gap_eV": -1.38, "growth_for_these_energies": {"favours_the_defect": "most", "chemical_potentials_from_elements_at_0_K_eV": {"Nb": -0.69, "Ti": -2.02}, "in_equilibrium_with": ["solid Ti₁₅NbO₃₂ from the Materials Project"]}}, "structure": {"cell": {"a": 12.187, "b": 3.733, "c": 6.561, "beta": 107.01}, "sites": [["Ti", "4i", 0.1007, 0, 0.2097], ["Ti", "4i", 0.1944, 0, 0.7827], ["O", "4i", 0.0583, 0, 0.8705], ["O", "4i", 0.133, 0, 0.5036], ["O", "4i", 0.264, 0, 0.1531], ["O", "4i", 0.3615, 0, 0.7942]], "relaxed_in": "r²SCAN", "starting_structure": "a calculated one from the Materials Project"}, "ground_state": {"method": "r²SCAN", "program": "our DFT code", "energy_above_hull_meV_per_atom": 0, "magnetic_order": "none"}, "notes_on_the_results": {"notes": ["Aligned by the mean electrostatic potential, HSE06's valence-band top lies 0.63 eV below r²SCAN's, and its conduction-band bottom 0.57 eV above r²SCAN's, whose gap is 3.18 eV with the supercell's settings. Unless it is said below, a deep level stays put while those edges move, so its depth changes by that edge's shift.", "The formation energies and levels are from single points in our DFT code with r²SCAN, at the same k-point, on the structures that VASP relaxed: the perfect cell's and the defect's at a charge of +1. The elements' energies are our DFT code's too, as the chemical potentials are. The structures, the spins, the orbitals that decide which states count, the trapped electron's binding and the band masses are VASP's. So are r²SCAN's own gap and band edges above.", "The level (+1/0) isn't settled: at a charge of 0, the search for a trapped electron found only one that has at most a quarter of its orbital on any one atom, and whose depth this method can't give. Such a carrier can still be a small polaron that one atom shares with its neighbours. By r²SCAN or r²SCAN+rVV10, with the self-interaction taken out, most that we examined had over two thirds of their orbital on seven atoms. It isn't known whether the defect can turn negative.", "At a charge of +1, it has 6 O at 1.89 to 2.18 Å, where Ti had 6 O at 1.85 to 2.13 Å.", "Where Nb has a partly filled d or f shell, its levels are less sure, since r²SCAN misplaces such a shell. At a charge of −1 the extra electrons spread widely from each of the search's usual starting structures that settled in PBEsol, whose conduction band lies too low. So four distorted starting structures were relaxed again at a k-point where that band lies 0.13 eV higher. None gave a settled structure with those electrons localised in the gap. A DX centre isn't ruled out.", "These further numbers aren't settled. At a charge of 0 the search for a trapped electron found one that is bound by 0.33 eV, but only 17% of it lies on its leading atom. The distortion that traps the electron costs 0.30 eV, so that its light would peak at 3.74 eV.", "These numbers aren't settled, and are only for information. With the Fermi level at the valence-band top, the formation energy came out at 0.78 eV or less at a charge of 0. A bound isn't a run's energy, but that of the next charge with a weakly bound carrier added.", "O₂ is taken as no richer than at 1000 K and 1 bar, and all else is at 0 K. With the Fermi level less than 3.57 eV above the valence-band top its energy is below zero, so it would form until it had pushed the Fermi level back.", "Another form of this crystal is 2 meV per atom lower, so this one may be unstable to a distortion that this supercell can't hold."]}, "run_times": {"this_property": ["Our DFT code, r²SCAN single point, 3 runs: from 7 s (12 atoms, 72 k-points) to 42 s (96 atoms, 1 k-point, charged cell) on 4 vCPUs, summing to 73 s.", "Our DFT code, HSE06 single point with band energies (12 atoms, 36 k-points, bands at 6 k-points): 52 s on 16 vCPUs (AMD EPYC).", "Our DFT code, r²SCAN single point with band energies (12 atoms, 135 k-points, bands at 4 k-points): 7 s on 4 vCPUs (AMD EPYC).", "Our DFT code, r²SCAN DFPT Γ-point phonons, permittivity and Born charges with their ground state (12 atoms, 72 k-points, further k-points of its own for the field's response): 17 s on 16 vCPUs (AMD EPYC).", "pydefect, finite-size charge corrections, 16 runs: 2 to 3 s each on 4 vCPUs, summing to 37 s.", "Its runs, timed or not, include those on the perfect crystal, and any on an element, but not those behind its hull of competing phases."]}}